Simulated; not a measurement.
{"subject": "Segregation of C as an interstitial to the coincidence interface of tetragonal MoSi2(110) with O-terminated α-quartz SiO2(0001)", "series": ["Guests as interstitials at the coincidence interface of tetragonal MoSi2(110) with O-terminated α-quartz SiO2(0001), in which the guest changes", "C as an interstitial at the interfaces of MoSi2 (C11b), in which the other material or the faces that meet changes"], "method": "Plane-wave PAW r²SCAN, at a cutoff of 540 eV, with no spin–orbit coupling, zero-point energy or entropy. The periodic cell has 260 sites and one guest for every 1.59 nm² of the interface, 13.6 Å from its images. Its size is fixed, and its second interface, whose atoms are held, is 11.6 Å away across the MoSi2. The learned potential PET-MAD proposed forms at the interface from 66 starts. r²SCAN relaxed 6 of those forms, mostly the likeliest to be lowest. The perfect crystal, in a cell of 81 sites, was searched likewise. The potential also started the guest on the host's sites, with that atom pushed into a hole or onto the face, and in further holes. Forms that DFT found lower from those are included. Throughout, the perfect crystal included, the guest is an added atom. It may prefer another sort of site, which isn't compared here. A guest beside a vacancy wasn't tried, and a large one may lie lower there. Nor was it tried on the sites of the SiO2 or inside that, where it may lie lower. Relaxations ran to 0.015 eV/Å, looser than the program's default, on 2 k-points with a Gaussian smearing of 0.25 eV. Each energy is a single point on 16 k-points, at a smearing of 0.15 eV, with a search for lower electronic states, extrapolated to no smearing. In those the program solves a few k-points and interpolates to the rest, which isn't its default, and the search's trials take a coarser mesh. The other cells' meshes are about as dense. The other methods are such single points on r²SCAN's lowest structures, scaled to their own volume of MoSi2: PBEsol (510 eV, lengths × 0.9978) and RPBE (510 eV, lengths × 1.0101). Neighbours are an element's atoms up to 1.25 times as far as its nearest. A segregation energy is a form's energy less that of the guest's lowest form in the perfect crystal, so a negative one means that the interface binds it. The perfect crystal's two low forms were also relaxed in r²SCAN in a cell of 432 sites, where that method puts the other one lower. That changes its lowest energy by -0.12 eV in r²SCAN, -0.04 eV in PBEsol and -0.03 eV in RPBE, and the segregation energies count from there. Whether the guest would dissolve or precipitate isn't tested.", "known_errors": "In our tests on 6 cases at interfaces, twice the area moved the lowest segregation energy by 0.04 eV on average (8% of the mean size, and at most 0.11 eV), and the change in the work of separation by 0.07 eV on average (8% of the mean size, and at most 0.18 eV). Harder searches on other potentials found a form over 0.05 eV lower, in the bulk or at the interface, in none of 20 random cases, and on the faces in 4 of 20. None of those tests had a compound wire or SiO2. An added guest in a conducting compound has many forms. In MoSi2 and WSi2 a defect's energy can converge slowly with the cell's size. So a weak binding's sign may differ at a lower coverage. ", "lab_check": "Too few measurements could be compared to pass or fail our segregation energies at interfaces. Against the only one, a loosely measured enthalpy at Al's interface with Al₂O₃, r²SCAN bound the guest too weakly, by 57% of the measured size.", "clean_interface": {"method": "r²SCAN", "surface_cells_of_wire_and_partner": [9, 7], "angle_between_their_shortest_lattice_vectors_deg": 19.0, "wire_strain_percent": 0, "partner_principal_strains_percent": [4.4, 4.0], "wire_thickness_A": 11.6, "partner_thickness_A": 11.3, "wire_atoms_in_a_full_layer": 27, "wire_atoms_added_at_the_interface": 6, "wires_outer_layers": [{"atoms": 6, "spacing_from_the_partners_first_layer_A": 0.84}, {"atoms": 27, "spacing_from_the_partners_first_layer_A": 2.99}], "pairs_across_the_interface": {"Mo-O": {"shortest_A": 1.95, "within_2.64_A": {"pairs_per_nm2": 2.5, "mean_A": 2.26}}, "Mo-Si": {"shortest_A": 3.43}, "Si-O": {"shortest_A": 1.62, "within_2.12_A": {"pairs_per_nm2": 7.5, "mean_A": 1.64}}, "Si-Si": {"shortest_A": 2.95}}, "work_of_separation_J_m2": 5.44, "parted_face": "The faces keep the interface's own arrangement or number of atoms, so they aren't both perfect.", "work_of_adhesion_against_a_perfect_face_J_m2": 4.83, "work_of_parting_one_layer_within_the_wire_J_m2": 3.98, "bonds_that_the_partners_bare_face_formed_A": {"O-O": [1.45, 1.6, 1.61, 1.61, 1.61, 1.62]}, "partner": "Every layer of it has distorted, by 0.36 to 0.96 Å.", "found_by": "learned potentials' searches over translations and the number of the wire's formula units, with the lowest forms relaxed in r²SCAN. The orientation and termination were chosen, and the interface was kept sharp.", "antisites": "The clean interface already has Mo on a site of the crystal's Si (1.3 Å from the plane). Sites here are named by their atoms in the clean cell. So a guest or vacancy in such an atom's place is really on the other sublattice, and its binding includes that antisite's removal, while the other element in its place restores the crystal's order."}, "in_the_perfect_crystal": [{"form": "interstitial", "r²SCAN": {"nearest_site_of_the_clean_cell_A": 1.62, "guest_to_neighbours_A": {"Si": [1.84, 1.84, 1.95], "Mo": [2.03, 2.19]}, "guest_Voronoi_volume_A3": 8.4, "largest_move_of_the_host_A": 0.23, "guest_Bader_charge_e": -2.57}}, {"form": "interstitial", "r²SCAN": {"nearest_site_of_the_clean_cell_A": 1.29, "guest_to_neighbours_A": {"Si": [1.7, 1.7], "Mo": [2.23, 2.23, 2.3, 2.3]}, "guest_Voronoi_volume_A3": 8.8, "largest_move_of_the_host_A": 0.42, "guest_Bader_charge_e": -2.6, "above_the_lowest_eV": 0.05}}], "at_the_interface": [{"form": "interstitial, 1.7 Å from the plane", "such_places_per_nm2": 0.63, "r²SCAN": {"nearest_site_of_the_clean_cell_A": 1.42, "guest_to_neighbours_A": {"Si": [1.8], "Mo": [1.96, 2.19, 2.23, 2.29]}, "guest_Voronoi_volume_A3": 11.9, "largest_move_of_the_host_A": 0.51, "guest_Bader_charge_e": -1.88, "segregation_energy_eV": -4.53}}, {"form": "interstitial, 0.8 Å from the plane", "such_places_per_nm2": 0.63, "r²SCAN": {"nearest_site_of_the_clean_cell_A": 1.55, "guest_to_neighbours_A": {"Si": [1.82, 1.85, 1.86], "Mo": [2.32, 2.53]}, "guest_Voronoi_volume_A3": 13.3, "largest_move_of_the_host_A": 0.4, "guest_Bader_charge_e": -2.55, "segregation_energy_eV": -4.27}}, {"form": "interstitial, 0.6 Å from the plane", "such_places_per_nm2": 0.63, "r²SCAN": {"nearest_site_of_the_clean_cell_A": 1.67, "guest_to_neighbours_A": {"Si": [1.85, 1.86, 1.9], "Mo": [2.46, 2.7]}, "guest_Voronoi_volume_A3": 13.4, "largest_move_of_the_host_A": 0.53, "guest_Bader_charge_e": -2.48, "segregation_energy_eV": -4.12}}, {"form": "interstitial, 0.8 Å from the plane", "such_places_per_nm2": 0.63, "r²SCAN": {"nearest_site_of_the_clean_cell_A": 1.48, "guest_to_neighbours_A": {"Si": [1.82, 1.86, 1.87], "Mo": [2.46, 2.48]}, "guest_Voronoi_volume_A3": 13.3, "largest_move_of_the_host_A": 0.42, "guest_Bader_charge_e": -2.57, "segregation_energy_eV": -4.01}}, {"form": "interstitial, 0.7 Å from the plane", "such_places_per_nm2": 0.63, "r²SCAN": {"nearest_site_of_the_clean_cell_A": 1.74, "guest_to_neighbours_A": {"Si": [1.84, 1.86, 1.88], "Mo": [2.37, 2.74]}, "guest_Voronoi_volume_A3": 12.1, "largest_move_of_the_host_A": 0.5, "guest_Bader_charge_e": -2.47, "segregation_energy_eV": -3.95}}, {"form": "interstitial, 0.7 Å from the plane", "such_places_per_nm2": 0.63, "r²SCAN": {"nearest_site_of_the_clean_cell_A": 1.61, "guest_to_neighbours_A": {"Si": [1.82, 1.83, 1.84], "Mo": [2.45, 2.53]}, "guest_Voronoi_volume_A3": 13.2, "largest_move_of_the_host_A": 0.58, "guest_Bader_charge_e": -2.56, "segregation_energy_eV": -3.88}}], "lowest_form": {"segregation_energy_eV": {"r²SCAN": -4.53, "PBEsol": -4.16, "RPBE": -4.12}, "agreement": "The methods agree on the sign. In r²SCAN, PBEsol and RPBE the interface binds the guest. They span 0.41 eV, or 9% of the largest."}, "cohesion": {"method": "The cell is parted between its two materials by 13 Å of vacuum, with a dipole correction, and relaxed. The change in the work of separation is the guest's energy on the faces less that in its lowest form at the interface (Rice and Wang's measure), so a positive one strengthens it and a negative one embrittles it. This is ideal brittle parting, with no plasticity, and it matters only as far as the guest gathers there. r²SCAN relaxed 6 of the potential's forms on the faces. The two materials stay joined at the cell's second interface.", "lab_check": "This sort missed its lab check, of the sign of a guest's effect on adhesion. With the guest in the lowest form that counted on either face, r²SCAN (in some cases r²SCAN+rVV10) had the right sign in 12 of 13 cases where it lowers a measured adhesion, and in 6 of 11 where it raises one (3 of 11 before we found values on oxides' faces unsound, and stopped counting them). With the guest kept on the wire's face those were 9 of 13 and 9 of 11. Most of the measurements are loose, and a bare face can be far more reactive than a real one.", "doubts": ["The bare oxygen-rich face is far more reactive than a real one, and the lowest way of pairing its oxygens wasn't searched for.", "Some of these results are doubtful; see the notes after them."], "with_the_guest_on_the_face_of_the_wire": {"form": "added, 1.2 Å beneath the outermost plane of the face of MoSi2, though open to the vacuum", "r²SCAN": {"guest_to_neighbours_A": {"Si": [1.85], "Mo": [1.99, 2.21, 2.26]}, "largest_move_of_the_host_A": 2.75, "guest_Bader_charge_e": -1.68, "segregation_energy_eV": -4.57}, "change_in_work_of_separation_eV_per_guest": {"r²SCAN": -0.04, "PBEsol": -0.09, "RPBE": -0.09}, "at_this_coverage": {"r²SCAN": {"J_m2": 0.0, "percent_of_the_clean_work": -0.1}}, "agreement": "In PBEsol and RPBE it lowers the work of this parting, which may not be the easiest. In r²SCAN the value is within 0.05 eV of zero. They span 0.05 eV, or 56% of the largest."}, "with_the_guest_on_the_face_of_the_other_material": "No value is given. That parting may be the easier one.", "notes_on_the_results": {"doubts": ["The host's moves on the faces count from a stored cell, which moves by up to 0.2 Å with no guest.", "In r²SCAN, PBEsol and RPBE, on the faces, the cell without the guest is magnetic, and the guest can change its moments.", "The clean MoSi2 parts more easily within itself, so this isn't where the joint would break, and its own atoms may also gain by staying on the other face.", "So its faces are metastable, and the value of a guest that disturbs them is unsure by up to about 2.0 eV."]}}, "structure": {"about": "The lowest form at the interface, relaxed in r²SCAN, in Å, from the guest outwards. The interface is normal to z.", "cell": [[13.552, 0.0, 0.0], [6.744, 11.755, 0.0], [-0.234, 0.089, 22.927]], "atoms": "C 0.00 0.00 0.00; Si -1.60 -0.81 -0.15; Mo 1.30 0.80 1.24; Mo 0.89 -2.00 -0.13; Mo -1.26 1.84 -0.02; Mo -0.25 -0.07 -2.28; O -0.98 1.71 2.18; Si 3.14 -0.73 -0.06; Si 2.05 1.23 -2.26; Si 1.01 3.18 0.02; Si 2.03 -1.37 -2.29; Si -0.21 2.51 -2.25; O 1.69 0.12 2.99; Si -0.21 -2.71 -2.28; Si -1.37 -3.30 -0.03; Si -2.47 1.23 -2.28; Si -2.50 -1.39 -2.37; Mo 3.28 1.85 0.04; Si -3.72 0.60 -0.03; Mo -3.69 -2.03 -0.07; Si -1.58 2.48 3.45; Si 3.13 -3.39 0.02; Si -1.30 4.44 -0.07; Mo 0.88 -4.55 0.47; Si 0.90 0.57 -4.54; Si 2.47 -0.97 3.90; Si -3.55 3.12 -0.03; Si -1.32 -0.73 -4.59; Mo 4.29 -0.07 -2.30; Mo 2.05 3.82 -2.28; O 3.47 -1.93 3.04; Si -4.27 -1.48 2.18; Mo 2.05 -4.02 -2.26; Mo 0.92 -2.05 -4.52; Mo -2.47 3.80 -2.28; Mo -1.34 1.87 -4.55; O -3.33 -1.76 3.47; Mo -2.47 -3.99 -2.29; O 1.38 -1.87 4.69; Mo -4.73 -0.09 -2.30; O -0.39 2.86 4.50; O -2.76 1.66 4.26; O -2.26 3.91 2.98; Si 5.45 0.47 -0.11; Si 4.31 2.53 -2.25; Si 3.19 4.50 -0.08; Si -1.10 -5.00 2.17; Si 4.29 -2.71 -2.28; O -1.98 -4.10 3.19; O -1.25 -2.30 4.92; Si 4.76 2.08 2.04; Si 3.19 -0.73 -4.55; Si -0.23 5.13 -2.32; Si 0.91 3.18 -4.56; O 0.51 -4.93 2.78; Si -2.51 -2.96 4.20; Si -0.16 -5.28 -2.23; Mo 5.36 -2.06 -0.12; Si 4.76 -2.38 2.16; Si -1.35 -3.37 -4.56; Si -3.60 0.57 -4.55; Si -4.74 2.52 -2.28; Si -3.59 -4.60 0.00; Mo 0.93 5.77 -0.10; Mo 3.17 1.86 -4.56; Si -4.74 -2.70 -2.28; Si -5.93 -0.72 -0.12; O 3.43 -0.19 4.96; Si 0.13 -1.98 5.71; Mo -3.61 -2.05 -4.54; Si 1.30 5.60 2.22; Si -3.38 4.76 2.17; O 4.34 2.96 3.35; O -5.59 -0.71 2.79; O 2.23 3.28 4.90; O 2.61 4.99 2.98; Si 5.51 3.31 0.06; Si 0.77 3.14 5.59; Si 3.18 -3.37 -4.52; O -0.11 -0.57 6.46; Si -1.37 4.47 -4.59; Si 0.95 -4.65 -4.53; Si -3.59 3.18 -4.57; Si 3.37 4.05 4.06; O 6.10 1.24 2.58; Mo -0.20 -0.12 -6.78; Si -4.09 1.60 5.21; Si -5.96 -3.37 -0.01; O 0.88 1.90 6.61; Si 6.57 1.24 -2.30; O -5.44 1.40 4.31; Si 4.30 5.16 -2.32; Si 5.41 0.56 -4.57; Si 1.35 -5.82 3.89; O 2.48 -4.88 4.56; Si 3.15 4.48 -4.58; Si 2.04 -1.51 -6.70; Si 2.02 1.32 -6.84; O -3.56 -3.66 5.19; Si -2.50 -1.44 -6.77; Si -0.22 2.52 -6.91; Mo 5.42 -2.03 -4.55; Si -2.45 1.22 -6.86; Si -0.22 -2.71 -6.88; Mo 0.90 5.78 -4.54; Si -6.48 0.40 3.59; O -4.00 0.35 6.26; Si -3.58 -4.65 -4.58; Si -4.72 -5.31 -2.29; Si -5.85 -0.74 -4.58; Si 4.88 -0.15 5.66; O 0.39 -3.19 6.75; Si 0.30 0.64 7.44; Si -7.01 -1.40 -2.34; O 6.09 -0.39 4.60; Si 5.42 3.19 -4.54; O 0.44 4.52 6.37; Mo 7.68 1.88 -0.15; Mo 6.55 3.85 -2.28; O -4.27 2.99 6.02; Mo 5.41 5.87 -0.07; Mo 2.05 3.85 -6.80; Mo 2.07 -4.01 -6.74; Mo 4.32 -0.10 -6.88; Si -5.85 -3.36 -4.55; O 5.06 1.33 6.26; Mo -2.47 3.84 -6.82; Mo -2.45 -4.01 -6.76; Mo -4.74 -0.09 -6.75; O 4.32 4.99 4.97; O 3.71 -3.63 6.49; O -1.02 1.14 8.23; Mo -6.99 -4.01 -2.31; Si 3.70 -4.99 5.64; Si -5.03 -3.48 5.87; Si 4.28 2.54 -6.87; O 4.97 -1.30 6.78; Si -0.21 5.14 -6.83; Si 4.33 -2.71 -6.87; O 1.45 0.08 8.44; O -6.24 -3.44 4.80; Si -0.24 -5.32 -6.75; O -5.07 -2.08 6.65; Si -4.46 -0.76 7.35; Si -4.73 2.50 -6.84; O -1.21 -5.32 6.79; Si -4.71 -2.72 -6.87; Si -0.42 -4.23 7.69; O -3.11 -1.21 8.15; O -2.40 3.39 7.78; Si 7.68 4.53 -0.05; Si -1.48 -0.73 -8.85; Si -3.74 4.02 7.14; Si 2.53 -0.37 -8.66; Si 4.32 -2.57 7.54; Mo 7.69 1.88 -4.54; Mo 5.42 5.79 -4.51; O -3.37 5.45 6.52; O -6.39 -5.63 3.42; O 3.05 -2.09 8.41; O 3.81 2.87 7.96; O -1.52 -3.39 8.53; Mo -1.35 1.86 -9.02; Si -8.05 -4.70 -0.03; Mo 0.91 -2.16 -9.04; O -8.11 -3.55 3.03; Si -1.68 2.47 8.88; Si 0.95 5.62 7.45; Si 5.26 2.48 7.36; Si -7.28 -4.45 4.08; Si 6.57 1.24 -6.80; Si 4.33 5.16 -6.84; Si 2.22 -1.05 9.31; Si 5.68 5.14 5.84; O 5.92 3.79 6.68; Mo 3.13 1.93 -9.06; Si -2.44 -2.23 9.21; O -5.27 -4.76 6.79; Si -4.71 -5.29 -6.85; Si -7.00 -1.42 -6.82; O 2.23 5.03 8.22; Mo -3.62 -2.07 -8.99; O 0.68 -5.03 8.59; Si 7.67 4.48 -4.55; Si 0.91 3.33 -9.39; Si 0.91 -4.67 -8.80; Si -3.63 0.49 -9.32; O -5.63 -0.18 8.30; O 6.99 5.37 4.90; Si -1.42 -3.32 -9.43; O -0.47 3.33 9.55; Mo 6.56 3.84 -6.75; Si 0.73 0.94 -10.20; Si 3.15 3.94 8.98; Si -1.34 4.49 -9.24; Si 3.14 -3.35 -9.30; O -1.46 -1.36 10.18; O 1.12 -1.93 10.13; Si -8.10 -4.66 -4.56; Si -3.65 3.07 -9.27; Si 8.82 5.14 -2.27; Mo -6.99 -4.00 -6.75; O 8.87 4.70 3.18; Si 3.19 4.49 -8.98; O -2.82 2.06 9.94; Si 5.46 0.72 -9.10; Si -5.82 -0.70 -8.92; O 2.18 3.14 9.98; O 6.28 1.93 8.48; O 0.54 -0.72 -10.69; O 3.28 -0.31 10.27; Mo 5.47 -2.11 -9.13; Si -9.23 -5.33 -2.27; O -8.38 -5.17 5.00; O -3.64 -2.90 10.04; Si 0.71 3.03 10.62; Si -3.56 -4.77 -9.48; Si -0.17 -1.72 11.08; O 0.52 1.51 11.14; O -0.30 -3.04 -10.84; Si 5.49 3.22 -9.51; Si -5.85 -3.27 -9.29; O -3.36 0.48 -11.00; Mo 9.99 5.74 -0.03; O 4.36 4.72 9.71; O 4.70 0.67 -10.63; O -5.42 1.51 10.25; Si 7.06 0.78 9.30; O 0.80 3.93 -11.03; O 5.96 -0.04 10.15; Si -4.02 1.81 10.98; Mo 7.70 1.85 -8.94; O -2.31 5.06 -10.68; Si 4.67 -0.36 11.10; O 3.22 -4.47 -10.72; O -4.05 2.99 -10.95; Mo 5.49 5.83 -9.09; O -8.07 -3.25 8.43; Mo -5.86 -5.90 -8.95; O -5.07 -2.66 -10.81; Si 8.83 5.13 -6.79; O 5.12 -1.84 -11.05; O -6.04 -3.95 10.01; Mo 9.94 5.78 -4.52; O -7.04 -5.71 8.40; Si -4.77 -3.58 10.94; Si 7.72 4.39 -8.91; O -1.16 -5.91 -11.08; O 8.63 4.31 8.21; Si -9.26 -5.33 -6.83; Si -7.41 -4.43 9.32; O -3.92 -4.92 -11.16; Si -7.99 -4.61 -8.90; O 5.56 3.22 -11.20; Si 5.49 4.67 10.87; O 6.96 4.69 10.17; Si 8.08 5.40 9.28; O -8.51 -4.85 10.44; Mo 9.90 5.81 -9.02; O 9.39 5.83 10.14; Si -9.79 -5.43 11.19"}, "run_times": ["relaxations with the learned potential PET-MAD, which propose the guest's sites, 4 runs (81 to 260 atoms): 134 to 4,653 s each on 16 vCPUs (AMD EPYC).", "r²SCAN relaxation, 6 runs (81 to 82 atoms): 50 to 455 s each on 8 vCPUs (AMD EPYC, Intel Xeon).", "r²SCAN single point, with a search for lower electronic states, in the DFT code, 5 runs (81 to 82 atoms): 231 to 513 s each on 8 vCPUs (AMD EPYC).", "PBEsol stresses of the perfect crystal, for its lattice, in the DFT code (3 atoms): 20 s on 16 vCPUs (AMD EPYC).", "PBEsol single point, with a search for lower electronic states, in the DFT code, 4 runs (81 to 82 atoms): 133 to 261 s each on 8 vCPUs (AMD EPYC, Intel Xeon).", "RPBE stresses of the perfect crystal, for its lattice, in the DFT code (3 atoms): 19 s on 16 vCPUs (AMD EPYC).", "RPBE single point, with a search for lower electronic states, in the DFT code, 4 runs (81 to 82 atoms): 173 to 275 s each on 8 vCPUs (AMD EPYC, Intel Xeon).", "r²SCAN relaxation, 11 runs (260 to 261 atoms): 342 to 1,117 s each on 16 vCPUs (AMD EPYC, AMD EPYC 9755, Intel Xeon, Intel Xeon 6975P-C).", "r²SCAN single point, with a search for lower electronic states, in the DFT code, 7 runs (260 to 261 atoms): 800 to 3,473 s each on 32 vCPUs (AMD EPYC, Intel Xeon).", "PBEsol single point, with a search for lower electronic states, in the DFT code, 2 runs (260 to 261 atoms): 381 to 448 s each on 32 vCPUs (AMD EPYC).", "RPBE single point, with a search for lower electronic states, in the DFT code, 2 runs (260 to 261 atoms): 511 to 518 s each on 32 vCPUs (Intel Xeon).", "r²SCAN relaxation, in which at least one calculation stopped for want of memory: 2,984 s on 16 vCPUs (Intel Xeon).", "r²SCAN relaxation, 15 runs (260 to 433 atoms): 17 to 87 s each on one H100.", "r²SCAN single point, with a search for lower electronic states, in the DFT code, 6 runs (260 to 433 atoms): 51 to 258 s each on one H100.", "PBEsol single point, with a search for lower electronic states, in the DFT code, 6 runs (260 to 433 atoms): 25 to 98 s each on one H100.", "RPBE single point, with a search for lower electronic states, in the DFT code, 6 runs (260 to 433 atoms): 22 to 100 s each on one H100.", "rev-vdW-DF2 stresses of the perfect crystal, for its lattice, in the DFT code (3 atoms): 36 s on 16 vCPUs (Intel Xeon).", "rev-vdW-DF2 single point, with a search for lower electronic states, in the DFT code, 2 runs (81 to 82 atoms): 119 to 213 s each on 8 vCPUs (AMD EPYC, Intel Xeon).", "rev-vdW-DF2 single point, with a search for lower electronic states, in the DFT code, 3 runs (432 to 433 atoms): 28 to 34 s each on one H100."]}